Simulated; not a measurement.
{"formula": "NaCuZn2Cl6", "space_group": "C2/c", "property": "band gap", "method": {"name": "HSE06, without phonons or spin–orbit coupling, but for the values that name the coupling", "program": "dft", "known_error": "In our tests on 80 compounds of Cu or Ag, HSE06 missed the measured gap by 0.35 eV on average, and was usually too narrow."}, "notes": ["The remaining notes are on the crystal's structure and ground state.", "r²SCAN binds monovalent Cu in halides too weakly against divalent Cu and the metal, by 0.3 to 0.5 eV for each Cu atom in our tests against measurement. So it makes the real CuCl, CuBr and CuI unstable, and halides with less Cu too stable."], "structure": {"cell": {"a": 12.627, "b": 11.615, "c": 6.708, "beta": 109.09}, "sites": [["Na", "4e", 0, 0.1119, 0.25], ["Cu", "4e", 0, 0.7782, 0.25], ["Zn", "8f", 0.1886, 0.4218, 0.2252], ["Cl", "8f", 0.1225, 0.2517, 0.0711], ["Cl", "8f", 0.1222, 0.0745, 0.6562], ["Cl", "8f", 0.1268, 0.4231, 0.5127]], "relaxed_in": "r²SCAN+rVV10", "starting_structure": "a calculated one from the Alexandria database"}, "values": {"band_gap_eV": 3.64, "gap_type": "direct", "valence_top_at": "Γ", "conduction_bottom_at": "Γ", "least_direct_gap_eV": 3.64, "band_gap_with_spin_orbit_eV": 3.62}, "ground_state": {"method": "r²SCAN+rVV10", "program": "dft", "energy_above_hull_meV_per_atom": 38, "band_gap_eV": 2.22, "magnetic_order": "none"}, "notes_on_the_results": {"notes": ["The gap with spin–orbit coupling is HSE06's, less the 0.02 eV that the coupling takes from the gap in r²SCAN on this structure."]}, "run_times": {"this_property": ["HSE06 single point with band energies (20 atoms, 24 k-points, bands at 4 k-points): 38 s on 16 vCPUs (Intel Xeon).", "r²SCAN single point (20 atoms, 24 k-points): 28 s on 4 vCPUs (Intel Xeon).", "r²SCAN single point (20 atoms, 90 k-points): 21 s on 16 vCPUs (Intel Xeon).", "r²SCAN single point with band energies (20 atoms, 24 k-points, bands at 67 k-points): 23 s on 16 vCPUs (Intel Xeon).", "r²SCAN single point with band energies (20 atoms, 24 k-points, bands at 13 k-points): 15 s on 4 vCPUs (Intel Xeon).", "r²SCAN+SOC single point with band energies (20 atoms, 24 k-points, with a search for the band edges over many further k-points): 24 s on 16 vCPUs (Intel Xeon).", "Together these used 31 vCPU-minutes.", "Of these, the runs added for a study of the band edges with spin–orbit coupling (methods run: r²SCAN, r²SCAN+SOC) used 21 vCPU-minutes.", "A calculation may also rest on runs that weren't added for it."]}}